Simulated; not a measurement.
{"film": "amorphous Ga₂O₃", "defect": "one added H", "method": "Plane-wave PAW DFT in VASP 6.6.1, with the potentials In_d, Ga_d_GW, Zn, O and H, at 450 eV, in a periodic amorphous cell of about 72 metal atoms, made self-consistent at the one k-point (¼, ¼, ¼). Each run begins with a rough one in PBEsol, which in a charged cell gives a BRMIX warning, as it starts from neutral atoms. Every run is a single point at a structure that r²SCAN relaxed in our DFT code, in a cell that a learned potential had quenched. A defect's structure is a minimum from a search about one site. It needn't be the lowest there, nor its charge the stable one. The cell has one defect for about 100 O, and a uniform background cancels any charge. Its O are matched to the perfect film's by the least movement, which also names any vacant site, and a distance from the defect is from the nearest of that site and its H. r²SCAN and LAK are meta-GGAs, and HSE06 is a screened hybrid. A quadrupole coupling, as NMR sees it, is C_Q = eQV_zz/h, where V_zz is the largest principal value in size of the electric field gradient at the nucleus, with the atoms at rest and no spin. η is that tensor's asymmetry, from 0 to 1, and near 1 the sign of C_Q means little. Q is 2.85783 for ²H, −25.58 for ¹⁷O, 772 for ¹¹⁵In, 107 for ⁷¹Ga and 122 for ⁶⁷Zn, in mb (Pyykkö, Mol. Phys. 116, 1328, 2018), the last good to 8%. The cores are frozen, so their polarisation is left out. The atoms described are any H, any hydroxyl's O, the nearest metal to any H on metal and, where electrons are trapped, the nearby metal or pair of metals whose spheres gain most s electrons in r²SCAN. Beside an H, those must also match the metals that hold the electrons in our DFT code. If that leaves no O or no metal, the most changed one is added, which is that within 4 Å whose 1s level the defect moves most, up or down. In, Ga and Zn count as bonded to O within 2.65, 2.35 and 2.5 Å, and to H within 2.45, 2.2 and 2.25, and H to O within 1.3.", "film's_making": "The film is modelled by 8 cubic, periodic and stoichiometric cells of 180 atoms, with no surface and no hydrogen of their own. A learned potential cooled each from a melt, at 10 K/ps from 1,900 to 700 K, at no pressure. r²SCAN relaxed the cells to zero pressure, though a cube keeps a shear stress of about 1 GPa, and aged them: it put a vacancy (neutral, and +2) or a proton at each O, or a hydride beside each metal atom, relaxed, undid that and relaxed again, and kept any form that was over 0.04 eV lower with no O–O or metal–metal bond. A wider search can still find lower ones. A sputtered or ALD film isn't made so, and its structure may differ.", "known_errors": "Against PySCF's r²SCAN with all electrons in 11 small molecules, the gradients at In, Ga and Zn were on average 10 to 12% too small with the usual potentials, and 2 to 4% with semicore ones, which free the next s and p shells. With either they were about 4% too small at O, and 3% too large at H. In four cells of amorphous InGaZnO₄, semicore potentials raised In's by 10%, Ga's by 9% and Zn's by 4%. No value here is corrected for that. In five defects' cells with the usual potentials, a cutoff of 600 eV or four k-points moved an element's in r²SCAN by under 1% on average. No larger cell was tried, and no second code has repeated a film.", "lab_check": "Against seven measured couplings of Zn, Ga and O in crystalline oxides and hydroxides, r²SCAN's median miss was 20%, which misses our bar of 15%, LAK's 20% and HSE06's 18%. r²SCAN's were 20 to 26% too small at three Ga, 43% at the one Zn, and up to 17% too large at three O. With semicore potentials, which we tried afterwards, its median miss was 18%. We found none at In or H, or in a film.", "series": "Quadrupole couplings: added H atoms in amorphous Ga₂O₃", "cell": {"name": "cell 1, site 108", "atoms_with_no_defect": "Ga72 O108", "side_Å": 12.95, "film's_density_g/cm³": 5.26}, "charge": "−1", "hydrogen_is": "H on metal", "atoms_within_4_Å_of_the_defect_or_described_below,_by_their_numbers_in_this_cell,_xyz_in_Å": "H 180: 0.00 0.00 0.00; Ga 28: -1.42 0.15 -0.52; O 99: 2.24 -0.82 0.05; O 169: 1.23 2.06 -0.08; O 91: -1.07 -1.30 -1.92; O 149: -0.89 -0.08 2.53; O 109: -1.77 2.00 0.32; O 108: -2.66 -0.76 0.70; Ga 33: -1.26 1.69 2.03; Ga 3: 1.33 1.79 -1.92; Ga 4: 2.73 0.93 0.75; O 84: 1.37 0.03 -2.73; O 148: -0.54 2.12 -2.15; Ga 66: 0.80 -0.33 3.23; Ga 9: 2.80 -0.70 -1.72; O 98: -3.04 0.45 -1.46; Ga 52: 2.21 -2.26 1.27; O 121: 2.34 0.42 2.54; Ga 51: -0.18 -0.74 -3.41; O 130: 0.35 2.49 2.49; O 112: 1.13 -2.07 2.84; O 171: 0.87 -3.52 0.66; O 78: 3.25 1.19 -1.30; Ga 55: -2.47 -1.50 2.33; Ga 26: -1.27 3.47 -0.88; Ga 34: -1.06 -3.11 -1.92; Ga 48: 1.28 3.38 1.18", "about_this_form": ["This form came from a search for H on metal, which usually isn't the lowest at this charge: in r²SCAN a hydroxyl beside a metal–metal bond is often lower."], "nuclei": [{"nucleus": "²H of atom 180", "is": "an H on metal", "neighbours_(and_how_many_O_each_metal_has)": "Ga at 1.52 Å (4 O); nearest O at 2.39 and 2.40 Å", "C_Q_MHz": {"r²SCAN": 0.082, "LAK": 0.086, "HSE06": 0.083}, "η": {"r²SCAN": 0.04, "LAK": 0.04, "HSE06": 0.04}}, {"nucleus": "¹⁷O of atom 109", "is": "the most changed O within 4 Å", "neighbours_(and_how_many_O_each_metal_has)": "Ga at 1.81 Å (4 O), Ga at 1.96 Å (5 O), Ga at 2.07 Å (4 O)", "from_the_defect_Å": 2.69, "in_the_perfect_film": "Ga at 1.83 Å (4 O), Ga at 1.85 Å (4 O), Ga at 2.07 Å (5 O)", "moved_from_there_Å": 0.2, "in_the_perfect_film_in_r²SCAN": {"C_Q_MHz": 6.82, "η": 0.12}, "C_Q_MHz": {"r²SCAN": -5.93, "LAK": -5.66, "HSE06": -6.07}, "η": {"r²SCAN": 0.81, "LAK": 0.78, "HSE06": 0.81}}, {"nucleus": "⁷¹Ga of atom 28", "is": "the nearest metal to an H on metal", "neighbours": "O at 1.89, 1.96, 2.04 and 2.07 Å; H at 1.52 Å; nearest metal Ga at 2.86 Å", "from_the_defect_Å": 1.52, "in_the_perfect_film": "O at 1.83, 1.85, 1.85 and 1.90 Å; nearest metal Ga at 2.80 Å", "moved_from_there_Å": 0.18, "in_the_perfect_film_in_r²SCAN": {"C_Q_MHz": -25.5, "η": 0.32}, "C_Q_MHz": {"r²SCAN": -45.6, "LAK": -46.0, "HSE06": -47.0}, "η": {"r²SCAN": 0.43, "LAK": 0.42, "HSE06": 0.41}}], "other_atoms_within_4_Å": {"columns": "the atom (and its neighbours), its distance from the defect in Å, C_Q in MHz in the perfect film in r²SCAN, the same here in r²SCAN, LAK and HSE06, and η here in r²SCAN", "rows": ["O 99 (Ga3) 2.39 5.38 5.81 5.54 5.97 0.55", "O 169 (Ga3) 2.40 5.21 5.75 5.52 5.86 0.44", "O 91 (Ga3) 2.55 5.74 5.62 5.18 5.83 0.42", "O 149 (Ga3) 2.69 5.01 6.31 6.00 6.46 0.26", "O 108 (Ga3) 2.86 5.28 4.84 4.49 5.06 0.78", "Ga 33 (4 O) 2.92 -12.9 -21.7 -21.8 -22.7 0.24", "Ga 3 (5 O) 2.94 -15.3 -12.4 -12.6 -12.7 0.99", "Ga 4 (6 O) 2.98 7.4 8.3 8.3 8.5 0.16", "O 84 (Ga3) 3.05 5.48 5.96 5.60 6.13 0.39", "O 148 (Ga3) 3.07 3.58 4.06 3.88 4.18 0.52", "Ga 66 (4 O) 3.34 22.4 24.8 24.8 25.5 0.17", "Ga 9 (4 O) 3.36 30.0 29.3 29.3 30.5 0.90", "O 98 (Ga3) 3.40 5.29 5.94 5.52 6.15 0.58", "Ga 52 (5 O) 3.41 12.4 12.9 12.9 13.1 0.69", "O 121 (Ga3) 3.48 4.04 4.28 4.10 4.38 0.47", "Ga 51 (4 O) 3.50 20.4 13.2 13.1 13.6 0.94", "O 130 (Ga3) 3.54 6.02 5.93 5.61 6.11 0.06", "O 112 (Ga3) 3.69 6.09 6.05 5.66 6.25 0.21", "O 171 (Ga3) 3.69 5.00 5.01 4.59 5.23 0.59", "O 78 (Ga4) 3.69 -4.39 -4.52 -4.33 -4.63 0.41", "Ga 55 (5 O) 3.71 21.5 -23.2 -23.5 -24.1 0.92", "Ga 26 (5 O) 3.79 6.6 6.4 6.5 6.6 0.91", "Ga 34 (4 O, was 5 O) 3.80 9.3 10.4 10.4 10.6 0.82", "Ga 48 (5 O) 3.81 -21.5 22.6 22.9 23.3 0.95"]}, "run_times": ["r²SCAN ground state, with core levels and field gradients, in VASP, 2 runs (180 to 181 atoms): 492 to 586 s each on 16 vCPUs (AMD EPYC, Intel Xeon).", "LAK ground state, with core levels and field gradients, in VASP (181 atoms): 684 s on 16 vCPUs (Intel Xeon).", "HSE06 ground state, with core levels and field gradients, in VASP (181 atoms): 4,350 s on 16 vCPUs (AMD EPYC)."]}